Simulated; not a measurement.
{"formula": "MgAg4Sb2", "space_group": "R-3m", "property": "band gap", "method": {"name": "HSE06, without phonons or spin–orbit coupling, but for the values that name the coupling", "program": "dft", "known_error": "In our tests HSE06 closed several narrow gaps, of up to 0.3 eV, and an optical one of 0.75 eV. A zero can also be false where the real crystal has a lower symmetry."}, "structure": {"cell": {"a": 4.707, "c": 22.99}, "sites": [["Mg", "3a", 0, 0, 0], ["Ag", "6c", 0, 0, 0.1434], ["Ag", "6c", 0, 0, 0.4366], ["Sb", "6c", 0, 0, 0.2686]], "relaxed_in": "r²SCAN", "starting_structure": "a guess, made by putting other elements into another crystal's structure, and relaxing or resizing it with learned potentials"}, "values": {"band_gap_eV": 0.0, "band_gap_with_spin_orbit_eV": 0.0}, "ground_state": {"method": "r²SCAN", "program": "dft", "energy_above_hull_meV_per_atom": 87, "band_gap_eV": 0.0, "band_gap_with_spin_orbit_eV": 0.0, "magnetic_order": "none"}, "notes_on_the_results": {"notes": ["When HSE06 is made self-consistent with spin–orbit coupling, there is still no gap."]}, "run_times": {"this_property": ["HSE06 single point with band energies (7 atoms, 108 k-points, bands at 3 k-points): 22 s on 16 vCPUs (AMD EPYC).", "r²SCAN+SOC single point with band energies (7 atoms, 196 k-points, with a search for the band edges over many further k-points): 11 s on 16 vCPUs (AMD EPYC).", "HSE06+SOC single point with band energies (7 atoms, 108 k-points, bands at 3 k-points): 3.3 min on 16 vCPUs (AMD EPYC).", "Together these used 61 vCPU-minutes."]}}